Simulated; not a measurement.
{"material": "amorphous InGaZnO₄", "defect": "Zn in place of Ga", "method": "These results are calculated by density functional theory, in the hybrid HSE06 unless a key names another functional. The film is modelled by 6 periodic cells, with no surface, which were chosen from 8 for a low energy and a wide gap. First the learned potential PET-MAD-S 1.6 quenched them from the melt at about 60 K/ps, with springs to keep hot anions from pairing. r²SCAN then aged each by keeping whichever of over 100 local disturbances lowered it, and r²SCAN+rVV10 relaxed it to zero stress. Plain r²SCAN then relaxed its atoms once more. Each site is a random Ga atom of a cell. The film only relaxes about the defect, and isn't melted or annealed with it, so an impurity that was there during growth may be bonded otherwise. Our plane-wave PAW DFT code relaxed each charge at fixed volume and spin, first in r²SCAN (500 eV) from distorted starts and from the neighbouring charges' structures, and then in HSE06 (450 eV) from the best of those, at the k-point (¼, ¼, ¼), with Γ too for the band edges. Spin–orbit coupling and zero-point motion are left out. Charged cells have Kumagai and Oba's correction, and vertical levels that of Gake et al., both in our own code, with the film's dielectric constants from perturbation theory in r²SCAN, at Γ in one to three of its cells.", "known_error": "In our tests, mostly on vacancies, H and main-group guests in oxides and nitrides, a site's thermodynamic level in HSE06 moved by 0.05 eV in VASP at the same structures (root mean square), by 0.2 in a cell four times as large, and by 0.2 with 60% more starts, which moved a mean of six sites by 0.1. Most hardly moved, and a few by 1 eV or more. Those starts moved HSE06's vertical levels by 0.4 eV, and formation energies in both HSE06 and r²SCAN by 0.2, apart from two sites in Si₃N₄. Where we compared them, HSE06's gaps of such cells lay from about 1.5 eV under measured ones (SiO₂ and AlN) to about 1 over (Nb₂O₅), so whether a level near an edge is in a real film's gap isn't settled.", "check_against_measurements": "In HSE06, eleven vertical levels in amorphous oxides were 0.9 eV from measured absorption, photoemission and detrapping energies (root mean square), which misses our bar of 0.6, though an absorption also has the attraction that these leave out. The error in a change was 1.2 eV, against 2.1 for predicting none. HSE06's thermodynamic levels in two silicate glasses failed against redox potentials in melts: under 80% of pairs were in order, and changes were worse than predicting none. A melt compensates each charge and these cells don't, and the errors follow the defect's charge, by about 1 eV for each unit.", "definitions": "A level is the Fermi level at which two relaxed charges are equal in energy, whatever barrier lies between them. A vertical level keeps the atoms of its first charge, and has no attraction between electron and hole. Each method's edges are its own highest filled and lowest empty levels of the same cell with nothing added. They can be tail states, and they and the film's own traps can lie on the miscoordinated atoms that a fast quench leaves. U is the level at which a charge gains an electron less that at which it loses one. It is given only at sites where every carrier is on or beside the defect, and the spin on the Zn changes in both steps with no bond between anions made or broken, so its mean needn't be the difference of the mean levels. A carrier counts as spread if under about half of it lies in a sphere of 15 atoms' volume. So small a cell can't hold a shallow, hydrogen-like state. A state with no unpaired electron is spin-restricted. Each method has its own state of each charge, which is the lowest that it found, except that one with a spread carrier has to be 0.7 eV lower to count, and one with a carrier trapped elsewhere 0.5 eV. Charges that weren't tried can be lower, as the film itself can trap further carriers. A bond is any contact within 0.45 Å of the covalent radii's sum that no third atom bridges at over 80°. Formation energies have the Fermi level at the method's own valence edge, and exchange atoms with hcp Zn and α-Ga. They leave out what the glass itself gained, where undoing the defect shows a gain. If the Zn held all the change, its formal valence would be the charge plus 3. An atom's spin or share is that in its Voronoi cell.", "charges_tried": ["0", "−1"], "site": "4 of 6", "place_angstrom": [4.11, -0.54, 3.29], "bonds_of_the_Ga_that_was_there_in_r2scan": "O at 1.86, O at 1.86, O at 1.93, O at 1.99, O at 2.06 Å", "the_host_cells_atoms_by_number_of_bonds_in_r2scan": {"Ga": {"4": 9, "5": 5, "6": 1}, "In": {"5": 5, "6": 10}, "O": {"3": 24, "4": 36}, "Zn": {"4": 11, "5": 4}}, "structure_before_relaxing_made_from_the_r2scan_host": {"lattice_angstrom": [[10.903, -0.011, -0.027], [-0.012, 10.698, -0.102], [-0.027, -0.1, 10.955]], "positions_angstrom": {"Ga1": [5.69, 5.49, 4.15], "Ga2": [9.83, 1.01, 4.79], "Ga3": [9.52, 4.23, 11.1], "Ga4": [3.78, 9.61, 0.17], "Ga5": [2.34, 6.7, 9.95], "Ga6": [9.78, 8.36, 5.24], "Ga7": [8.16, 7.44, -0.08], "Ga8": [10.02, 4.22, 5.88], "Ga9": [1.46, 1.82, 6.13], "Ga10": [1.55, 4.39, 7.52], "Ga11": [-0.01, 6.71, 0.47], "Ga12": [7.14, 2.9, 5.71], "Ga13": [5.01, 8.21, 5.47], "Ga14": [5.27, 1.11, 8.09], "In15": [8.59, 1.51, 8.51], "In16": [2.72, 9.09, 8.07], "In17": [6.26, 4.55, 12.26], "In18": [7.21, 10.22, 10.59], "In19": [3.75, 6.66, 1.92], "In20": [1.58, 0.93, 1.96], "In21": [7.14, 10.53, 5.3], "In22": [9.68, 1.56, 0.81], "In23": [7.26, 4.57, 8.95], "In24": [11.16, 9.44, 10.3], "In25": [0.88, 8.36, 2.6], "In26": [9.12, 5.59, 3.28], "In27": [4.13, 5.8, 7.1], "In28": [4.2, 4.17, -1.23], "In29": [3.87, 2.98, 3.33], "O30": [9.85, 7.59, 10.16], "O31": [3.21, 2.49, 10.66], "O32": [10.76, 5.06, 7.33], "O33": [8.02, 0.63, 1.49], "O34": [9.54, 3.87, 1.92], "O35": [7.96, 1.67, 4.49], "O36": [6.08, 3.6, 10.45], "O37": [9.01, 0.54, 6.68], "O38": [3.69, 0.23, 8.37], "O39": [5.23, 7.38, 3.78], "O40": [9.3, 10.7, 9.89], "O41": [10.69, 9.85, 1.39], "O42": [1.63, 2.57, 7.81], "O43": [3.7, 7.79, 6.78], "O44": [4.45, 4.93, 2.85], "O45": [3.91, 9.66, 4.97], "O46": [2.21, 10.51, 0.02], "O47": [7.72, 8.63, 1.25], "O48": [5.56, 3.63, 4.93], "O49": [2.52, 4.99, 6.0], "O50": [9.61, 8.48, 7.1], "O51": [2.04, 9.99, 3.12], "O52": [8.32, 4.37, 5.25], "O53": [5.74, 2.71, 2.07], "O54": [2.07, 6.73, 3.03], "O55": [0.3, 5.04, -0.19], "O56": [-0.04, 4.95, 4.36], "O57": [3.71, 8.11, 9.82], "O58": [3.05, 5.4, 11.16], "O59": [10.59, 1.43, 3.07], "O60": [8.25, 6.23, 7.98], "O61": [0.65, 8.06, 4.85], "O62": [8.11, 5.48, 10.88], "O63": [6.79, 0.59, 8.94], "O64": [1.24, 7.59, 8.7], "O65": [5.65, 6.68, 0.85], "O66": [0.68, 2.01, 0.3], "O67": [3.73, 1.06, 2.41], "O68": [1.96, 3.17, 2.44], "O69": [5.79, 6.15, 5.9], "O70": [6.55, 8.85, 6.33], "O71": [7.79, 3.18, 7.49], "O72": [5.41, 5.67, 8.77], "O73": [10.7, 2.55, 5.58], "O74": [2.7, 5.26, 8.66], "O75": [1.02, 10.36, 8.58], "O76": [4.71, 2.93, 8.02], "O77": [8.9, 2.84, 10.13], "O78": [7.13, 5.43, 2.98], "O79": [0.73, 0.15, 5.84], "O80": [7.06, 8.27, 9.62], "O81": [9.15, 9.87, 4.26], "O82": [2.93, 2.13, 5.09], "O83": [6.08, 10.27, 3.39], "O84": [8.66, 7.05, 4.75], "O85": [10.09, 7.01, 2.05], "O86": [5.94, 1.32, 6.31], "O87": [4.17, 8.82, 1.79], "O88": [1.47, 7.77, 0.44], "O89": [5.23, 10.69, 0.02], "Zn90": [7.69, 8.19, 7.76], "Zn91": [10.29, 6.86, 8.16], "Zn92": [1.55, 6.1, 4.72], "Zn93": [0.2, 3.35, 3.21], "Zn94": [1.78, 3.77, 0.58], "Zn95": [10.51, 10.23, 7.29], "Zn96": [5.43, 7.18, 9.97], "Zn97": [4.33, 2.7, 6.2], "Zn98": [8.96, 9.74, 2.29], "Zn99": [1.98, 9.57, 5.04], "Zn100": [7.74, 6.07, 6.13], "Zn101": [6.83, 1.35, 2.84], "Zn102": [2.18, 1.23, 9.48], "Zn103": [4.72, 1.74, 0.7], "Zn104": [6.16, 8.3, 2.34], "Zn105": [4.11, -0.54, 3.29]}}, "gap_in_hse06_ev": 2.78, "gap_in_r2scan_ev": 1.63, "levels": [{"charges": "0/−1", "above_valence_edge_in_hse06_ev": 0.78, "below_conduction_edge_in_hse06_ev": 2.0, "above_valence_edge_in_r2scan_ev": 0.39, "notes_on_hse06": ["Here the spin changes on the atoms beside the Zn, and hardly on the Zn itself."]}], "vertical_levels": [{"from_charge": "0", "to_charge": "−1", "above_valence_edge_in_hse06_ev": 1.58, "below_conduction_edge_in_hse06_ev": 1.2}, {"from_charge": "−1", "to_charge": "0", "above_valence_edge_in_hse06_ev": 0.1, "below_conduction_edge_in_hse06_ev": 2.69}], "states_in_hse06": [{"charge": "0", "unpaired_electrons": 1, "carriers": "on or beside the defect", "lowest_of_the_charges_tried_at_fermi_levels": "below 0.78 eV", "formation_energy_in_r2scan_ev": 2.92, "bonds_of_the_added_Zn": "O at 1.89, O at 1.90, O at 2.01, O at 2.02, O at 2.17 Å", "atoms_with_most_spin": [{"atom": "O45", "spin": 0.32, "from_the_added_atom_angstrom": 1.9, "bonds": "Zn at 1.89, Ga at 1.92, Zn at 1.94 Å"}, {"atom": "O51", "spin": 0.23, "from_the_added_atom_angstrom": 2.0, "bonds": "Zn at 2.00, Zn at 2.02, In at 2.11, In at 2.17 Å"}, {"atom": "O83", "spin": 0.17, "from_the_added_atom_angstrom": 2.0, "bonds": "Zn at 2.01, Zn at 2.02, Zn at 2.04, In at 2.20 Å"}, {"atom": "Zn105", "spin": 0.12}], "other_minima": [{"uncorrected_energy_over_this_in_hse06_ev": -0.1, "unpaired_electrons": 1, "carriers": "some trapped elsewhere in the film"}], "unpaired_electrons_tried_in_either_method": [1], "starts": {"HSE06": 3, "r²SCAN": 12}, "largest_force_ev_per_angstrom": 0.029, "relaxed_positions_of_atoms_that_moved_over_0.15_angstrom": {"Ga3": [10.11, 3.57, 11.15], "Ga5": [2.19, 6.65, 10.04], "Ga7": [7.75, 7.39, 0.0], "Ga11": [-0.49, 6.59, 0.41], "In17": [6.66, 4.5, 12.14], "In19": [4.01, 6.72, 1.96], "In20": [1.66, 1.09, 1.89], "In22": [9.68, 0.97, 1.15], "In23": [7.55, 4.57, 9.02], "In24": [11.05, 9.31, 10.24], "In25": [1.03, 8.31, 2.44], "O30": [9.59, 7.66, 10.14], "O33": [7.71, 0.94, 1.27], "O36": [6.22, 3.59, 10.38], "O39": [5.36, 7.44, 3.73], "O44": [4.3, 5.02, 3.1], "O47": [7.63, 8.77, 1.26], "O53": [5.71, 2.87, 2.06], "O54": [2.23, 6.79, 3.0], "O55": [0.44, 5.06, -0.07], "O57": [3.57, 8.12, 9.87], "O58": [3.23, 5.54, 11.21], "O62": [8.36, 5.56, 11.03], "O65": [5.91, 6.62, 0.68], "O66": [0.31, 2.13, 0.43], "O76": [4.58, 2.79, 8.06], "O77": [9.05, 3.17, 9.75], "O80": [6.88, 8.31, 9.61], "O83": [6.02, 10.42, 3.48], "O85": [10.01, 7.14, 2.13], "O88": [1.16, 7.68, 0.38], "O89": [5.13, 10.79, -0.13], "Zn94": [2.08, 4.1, 0.73], "Zn96": [5.25, 7.15, 9.86], "Zn98": [9.11, 8.99, 2.45], "Zn102": [2.3, 1.25, 9.34], "Zn104": [6.1, 8.69, 2.44], "Zn105": [4.03, -0.39, 3.38]}}, {"charge": "−1", "unpaired_electrons": 0, "lowest_of_the_charges_tried_at_fermi_levels": "above 0.78 eV", "formation_energy_in_r2scan_ev": 3.31, "correction_included_in_hse06_ev": 0.12, "bonds_of_the_added_Zn": "O at 1.92, O at 1.93, O at 2.11, O at 2.15, O at 2.19 Å", "unpaired_electrons_tried_in_either_method": [0], "starts": {"HSE06": 1, "r²SCAN": 7}, "largest_force_ev_per_angstrom": 0.023, "relaxed_positions_of_atoms_that_moved_over_0.15_angstrom": {"Ga3": [10.09, 3.58, 11.14], "Ga5": [2.18, 6.65, 10.03], "Ga7": [7.72, 7.38, 0.0], "Ga11": [-0.49, 6.6, 0.42], "In17": [6.64, 4.49, 12.15], "In19": [3.97, 6.72, 1.96], "In20": [1.65, 1.06, 1.93], "In22": [9.68, 0.97, 1.11], "In23": [7.53, 4.56, 9.03], "In24": [11.04, 9.3, 10.22], "In25": [1.0, 8.31, 2.44], "O30": [9.57, 7.64, 10.13], "O33": [7.71, 0.98, 1.21], "O41": [10.52, 9.77, 1.32], "O44": [4.32, 5.01, 3.06], "O46": [2.09, 10.59, 0.05], "O47": [7.6, 8.76, 1.25], "O51": [1.9, 10.04, 3.03], "O55": [0.42, 5.07, -0.08], "O57": [3.54, 8.13, 9.88], "O58": [3.21, 5.54, 11.2], "O62": [8.33, 5.54, 11.02], "O65": [5.88, 6.62, 0.67], "O66": [0.31, 2.16, 0.42], "O76": [4.58, 2.8, 8.04], "O77": [9.04, 3.17, 9.74], "O80": [6.86, 8.3, 9.6], "O83": [6.16, 10.38, 3.47], "O85": [9.99, 7.15, 2.13], "O88": [1.14, 7.68, 0.38], "O89": [5.11, 10.78, -0.1], "Zn94": [2.06, 4.09, 0.74], "Zn96": [5.23, 7.15, 9.86], "Zn98": [9.08, 9.01, 2.45], "Zn102": [2.29, 1.24, 9.37], "Zn104": [6.1, 8.68, 2.48], "Zn105": [4.07, -0.42, 3.38]}}]}